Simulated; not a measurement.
{"formula": "SrCaAgAu", "space_group": "Amm2", "property": "optical response and colour of a metal", "method": {"name": "r²SCAN", "program": "dft", "known_error": "In our tests on 21 metals, its reflectance near 633 nm missed the measured one by 4 percentage points in the median, but by 19 to 28 in copper, TiN and AuAl₂, and in an earlier test by 38 in VN."}, "notes": ["The spectrum is that of independent particles, without local fields or spin–orbit coupling. The free electrons' damping isn't calculated, but taken as 0.1 eV. The transitions between bands are smeared by 0.1 eV, and their lifetimes, which would smooth peaks and dips, are left out.", "A reflectance is a flat surface's at normal incidence, and the colour is that of its mirror reflection in daylight. They and ε are means over polarisations. The film is free-standing and has that mean ε, and the sunlight is AM1.5G. The sphere is far smaller than the wavelength, and a value for a range is a mean over photon energy. The dip is the lowest clear local minimum from 390 to 750 nm, and its place is only rough.", "r²SCAN puts the filled d bands of Ag and Au too high, so any transitions from them begin too low, in a true metal by some tenths of an eV.", "The lowest plasmon is taken as the first energy at which ε₁ rises through zero with an ε₂ under 2, or under 5 if that zero is sharp. The strongest peak of energy loss can lie far higher."], "values": {"unscreened_plasma_energy_of_free_electrons_eV": 4.44, "least_unscreened_plasma_energy_over_polarisations_eV": 3.86, "polarisation_of_plasmon_and_onset": "along a", "lowest_plasmon_eV": 7.97, "interband_onset_eV": null, "reflectance_percent": {"450 nm": 54, "550 nm": 54, "633 nm": 57, "650 nm": 55}, "permittivity_at_633_nm": {"ε1": -5.2, "ε2": 11}, "dip_in_reflectance": {"wavelength_nm": 660, "reflectance_percent": 55}, "interband_ε2": {"0.5 eV": 33, "0.75 eV": 41, "1 eV": 25, "1.25 eV": 17, "1.5 eV": 12, "2 eV": 11, "3 eV": 5.0, "5 eV": 4.0}, "plasmonic_quality_−ε1/ε2_at_633_nm": 0.46, "colour_CIELAB": {"L*": 79, "a*": 3, "b*": 2, "C*": 3}, "sunlight_absorbed_by_an_opaque_piece_percent": 37, "daylight_through_a_10_nm_film_percent": 43, "width_of_hyperbolic_range_eV": 0.0, "absorption_of_a_small_sphere_in_water_um2_per_um3": {"400 to 700 nm": 37, "700 to 1350 nm": 7.7}, "mean_interband_ε2_from_800_to_2500_nm": 26}, "structure": {"cell": {"a": 4.657, "b": 4.228, "c": 11.457}, "sites": [["Sr", "2a", 0, 0, 0], ["Ca", "2b", 0.5, 0, 0.2801], ["Ag", "2b", 0.5, 0, 0.5732], ["Au", "2a", 0, 0, 0.72]], "relaxed_in": "r²SCAN", "starting_structure": "a calculated one from the Alexandria database"}, "ground_state": {"method": "r²SCAN", "program": "dft", "energy_above_hull_meV_per_atom": 23, "magnetic_order": "none"}, "notes_on_the_results": {"notes": ["The free electrons' plasma energy is 4.44 eV (5.3 along a, 4.1 along b and 3.9 along c). The plasmon is given for light polarised along a, where the crystal conducts best. That polarisation's ε₁ first rises through zero at 4.04 eV, but with an ε₂ of 3.0 that is too damped to count as a plasmon. With such a loss a zero counts only if its width is under a fifth of its energy, and this one's width is 2.17 eV. The lowest zero that is sharp, or has little loss, is the plasmon at 7.97 eV. By axis, the lowest plasmons are: 7.97 eV (a zero at 4.04 eV is too damped) along a, 3.70 eV along b and none under 8 eV (a zero at 0.61 eV is too damped) along c.", "Up to 8 eV, the mean ε₂ of the transitions between bands has local peaks of 41 at 0.7 eV and 4.1 at 5.1 eV. For light polarised along a, the ε₂ of the transitions between bands is already over 1 at 0.3 eV, the lowest energy that is looked at, so no onset is given. A clear window, in which it stays under 1 just above the plasmon, is looked for only where the plasmon lies under 5 eV.", "At 633 nm, by axis, ε is −7.4 + 8.6i along a, −5.0 + 12i along b and −3.2 + 13i along c. Depending on the polarisation, it reflects 63% along a, 56% along b and 52% along c, a contrast of 11 points.", "Between 0.5 and 5 eV, a small sphere of it in water absorbs with its most prominent peak at 3.40 eV, where its cross-section for each volume is 110 μm² per μm³ and ε is −2.8 + 2.9i for the polarisation that absorbs most. The sphere's plasmon needs ε₁ near −3.5 and a small ε₂.", "From 5.09 eV to 6.44 eV, ε₁ is negative for one polarisation and positive for another, and that is the widest of several such stretches. But to count as hyperbolic it has to be larger in size than ε₂ in both, and no such range is 0.05 eV wide. Within that stretch it comes nearest at 5.76 eV, where ε is −0.08 + 3.0i along a, 0.89 + 3.5i along b and −0.86 + 3.2i along c."]}, "run_times": {"this_property": ["r²SCAN single point with independent-particle optics (4 atoms, 560 k-points, 140-point k-mesh for the optics, 72 bands, k·p interpolation between the k-points): 49 s on 4 vCPUs (AMD EPYC)."]}}